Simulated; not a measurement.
{"formula": "Cs4CuAuP2", "space_group": "C2/m", "property": "spin–orbit splittings at the band edges", "method": {"name": "r²SCAN with spin–orbit coupling", "program": "dft", "known_error": "In our tests on 11 semiconductors with no atom heavier than tellurium, r²SCAN's split-off energies were typically 5% under the measured ones (in Carrier and Wei, arXiv:cond-mat/0403409), while its gaps are usually too narrow, and its spin splittings have had only one test against measurement (Sakano et al., arXiv:1205.3005)."}, "notes": ["The bands, and so the gap, were made self-consistent with spin–orbit coupling, with no atom moved.", "The crystal has an inversion, which with time reversal keeps every level twofold, so no band's spins are split.", "Coordinates of k are in the reciprocal axes of the conventional cell."], "caution": "The crystal's structure or ground state is in some doubt; see the notes after the results.", "values": {"r²SCAN_gap_without_the_coupling_eV": 0.94, "r²SCAN_gap_with_the_coupling_eV": 0.92, "valence_top_at": "Γ", "conduction_bottom_at": "zone-boundary point k = (0.5, 0.5, 0)", "valence_spin_splitting_meV": 0, "valence_spin_splitting_coefficient_α_eV_Å": 0, "conduction_spin_splitting_meV": 0, "conduction_spin_splitting_coefficient_α_eV_Å": 0}, "structure": {"cell": {"a": 7.604, "b": 10.903, "c": 6.303, "beta": 90.74}, "sites": [["Cs", "8j", 0.1495, 0.3301, 0.2511], ["Cu", "2a", 0, 0, 0], ["Au", "2c", 0, 0, 0.5], ["P", "4i", 0.2224, 0, 0.2328]], "relaxed_in": "r²SCAN+rVV10", "starting_structure": "a calculated one from the Open Quantum Materials Database"}, "ground_state": {"method": "r²SCAN+rVV10", "program": "dft", "energy_above_hull_meV_per_atom": 0, "magnetic_order": "none"}, "notes_on_the_results": {"notes": ["Without the coupling, neither edge is a threefold level that lies clear of the other bands, so no split-off energy is given.", "The remaining notes are on the crystal's structure and ground state.", "At its size, the gap in r²SCAN+rVV10 is typically 20 to 40% too narrow, by our tests, and can be under half the real one."]}, "run_times": {"this_property": ["r²SCAN single point, 2 runs (8 atoms): 12 s (36 k-points) and 17 s (150 k-points) on 4 vCPUs (Intel Xeon).", "r²SCAN single point with band energies, 2 runs (8 atoms, 36 k-points): 22 s (bands at 42 k-points) and 35 s (bands at 79 k-points) on 4 vCPUs (Intel Xeon).", "r²SCAN+SOC single point with band energies (8 atoms, 36 k-points, with a search for the band edges over many further k-points): 14 s on 16 vCPUs (Intel Xeon).", "Together these used 9.5 vCPU-minutes."]}}